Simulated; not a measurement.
{"formula": "Mg2InSbO6", "space_group": "R3", "property": "effective masses", "method": {"name": "r²SCAN without spin–orbit coupling or phonons, as the bare bands' conductivity masses, averaged over each edge's carriers at 300 K", "program": "The DFT code and BoltzTraP2 26.3.1", "known_error": "We have no test on bands as narrow as its holes', whose masses depend strongly on the functional, and whose real carriers often hop as small polarons, while in our tests the electrons' masses of 12 semiconductors were 8% off HSE06's."}, "notes": ["A carrier's mass is the harmonic mean over directions.", "The distance to the next band is the least at one k-point, among the states within 0.1 eV of the edge.", "Coordinates of k are in the reciprocal axes of the conventional cell.", "The remaining notes are on the crystal's structure and ground state.", "The gap in r²SCAN is typically 20 to 30% too narrow, by our tests."], "structure": {"cell": {"a": 5.248, "c": 14.098}, "sites": [["Mg", "3a", 0, 0, 0], ["Mg", "3a", 0, 0, 0.4945], ["In", "3a", 0, 0, 0.2109], ["Sb", "3a", 0, 0, 0.7011], ["O", "9b", 0.0105, 0.7154, 0.6064], ["O", "9b", 0.0281, 0.345, 0.7673]], "relaxed_in": "r²SCAN", "starting_structure": "a calculated one, made by putting other elements into a structure from the Materials Project or the Crystallography Open Database and relaxing it with the learned potential PET-OMat"}, "values": {"electron_mass_mₑ": 0.34, "electron_masses_by_direction_mₑ": {"in the ab plane": 0.34, "along c": 0.33}, "electron_density_of_states_mass_mₑ": 0.33, "effective_density_of_conduction_states_at_300_K_per_cm3": 4.8e+18, "conduction_bottom_at": "Γ", "distance_to_the_next_conduction_band_eV": 3.86, "hole_mass_mₑ": 4.0, "hole_masses_by_direction_mₑ": {"in the ab plane": 4.9, "along c": 3.0}, "hole_density_of_states_mass_mₑ": 13, "effective_density_of_valence_states_at_300_K_per_cm3": 1.2e+21, "valence_top_at": "near k = (0, 0, 0.54)", "distance_to_the_next_valence_band_eV": 0.02}, "ground_state": {"method": "r²SCAN", "program": "dft", "energy_above_hull_meV_per_atom": 0, "magnetic_order": "none"}, "run_times": {"this_property": ["r²SCAN single point with band energies, 2 runs (10 atoms, 98 k-points): 9 s (bands at 1 k-point) and 15 s (bands at 78 k-points) on 4 vCPUs (AMD EPYC).", "r²SCAN single point with band energies, 4 runs (10 atoms, 98 k-points): from 8 s to 13 s (both of those: bands at 320 k-points) on 16 vCPUs (AMD EPYC), summing to 44 s.", "BoltzTraP2, band interpolation and Boltzmann transport (10 atoms, 6 bands, 607 irreducible k-points): 10 s on 4 vCPUs (AMD EPYC).", "Together these used 14 vCPU-minutes."]}}